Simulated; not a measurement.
{"material": "LaRh₂ on 6H-SiC(0001)", "family": "contacts to silicon carbide", "design": {"semiconductor": "6H-SiC", "face": "(0001)", "contact": "LaRh2"}, "name": "LaRh₂ on 6H-SiC(0001)", "semiconductor": "6H-SiC", "semiconductor_face": "(0001)", "contact": "LaRh2", "contact_structure": "relaxed from COD 1539384", "contact_space_group": "Fd-3m", "spin": "none, so any magnetic order is left out", "terminating_element": null, "segregated_element": null, "method": "Periodic cells of alternating semiconductor and contact, each with two interfaces and its own orientation of the contact, which takes the strain. The learned potential PET-MAD chose each cell's endings and arrangement. Our DFT code then relaxed all but the semiconductor's middle in r²SCAN (PAW, 480 eV). A barrier joins r²SCAN's Fermi level to the bulk's HSE06 band edges through the electrostatic potential in that middle, with spin–orbit coupling in the valence edge. It is the named face's, and the interface energy is the mean of that face's and the opposite one's. The interface energy is against the bulk semiconductor and the strained contact, whose strain energy is the learned potential's, at the chemical potentials given, which are in the middle of any range that is left free, and against the pure element for any added atoms. That with no reservoir has each cell at the potentials that favour it least, of those that the two crystals allow. A relaxation has settled once its forces are under 0.12 eV/Å and the next step promises under 0.03 eV, or once they are under 0.35 eV/Å and two steps have gained under 0.03 eV.", "check_against_measurements": {"summary": "This method failed its comparison with measurements on such contacts. Against 8 published barriers of cleanly laid or reacted contacts on bare 6H-SiC, it was 0.39 eV off (root mean square), and 0.18 eV too high on average. Seven more, on oxygen-covered 3C-SiC, were 0.71 eV too low. Over all 15, the difference between two contacts was 0.51 eV off, which is worse than the 0.41 eV of predicting none, and had the right sign in only 12 of 23 pairs that differ by 0.2 eV or more. Most compounds, and interface energies, are unchecked. The calculated gaps are 0.11 to 0.14 eV under the measured ones in Hara's thesis (Kyoto University). So these values are this method's, and aren't known to be a real contact's.", "properties": {}}, "notes": ["with one cell, the barrier is that of the arrangement found, and another search could give a different one", "on this polar face the barrier is rough, as the potential's slope in the semiconductor's middle is followed in a straight line to the face", "every interface is clean and at 0 K; the search lets the outer 3 to 4 Å of each crystal mix, which for a reactive metal can take up most or all of the contact, as that may be only 11 Å thick", "the search is short and can miss the lowest arrangement, and the barriers have no image lowering or band bending", "the k-mesh is shifted to leave out the zone's centre, so states at a band's very edge aren't sampled; a negative barrier means that the Fermi level lies in the band, and its size is rough", "VASP supplied the band edges' small steps from the k-mesh to the true extrema, and the spin–orbit shift", "the search could add or remove outer atoms, so the element that meets the contact needn't be the one that usually ends this face"], "electron_barrier_eV": 1.35, "hole_barrier_eV": 1.56, "hse06_band_gap_eV": 2.91, "interface_energy_J_per_m2": 1.03, "interface_energy_with_no_reservoir_J_per_m2": 1.74, "values_are": "means over the cells", "cells_without_a_result": 0, "barrier_standard_error_eV": 0.27, "barrier_standard_error_is": "from the 0.27 eV by which such a contact's cells usually scatter", "chemical_potentials_against_the_elements_eV": {"Si": -0.36, "C": -0.36, "La": -1.1, "Rh": -0.55}, "cells": [{"contact_face": "(111)", "contact_strains_percent": [-1.5, -1.5], "area_angstrom2": 24.6, "formula": "C27La6Rh14Si30", "electron_barrier_eV": 1.35, "hole_barrier_eV": 1.56, "interface_energy_J_per_m2": 1.03, "rough_electron_barrier_at_the_opposite_face_eV": 1.14, "k_mesh": [6, 6, 1], "largest_force_eV_per_angstrom": 0.114, "relaxation_settled": true, "thickest_mixed_layer_angstrom": 0.0, "contact_atoms": 20, "contact_atoms_over_3.6_angstrom_from_the_semiconductors": 13, "structure_from_the_learned_potential": {"lattice_angstrom": [[0.0, 5.329, 0.0], [-4.615, -2.664, 0.0], [-1.261, -2.986, 39.45]], "species": ["La", "Rh", "La", "Rh", "Rh", "Rh", "Si", "Si", "Si", "C", "C", "C", "Si", "Si", "Si", "C", "C", "C", "Si", "Si", "Si", "C", "C", "C", "Si", "Si", "Si", "C", "C", "C", "Si", "Si", "Si", "C", "C", "C", "Si", "Si", "Si", "C", "C", "C", "Si", "Si", "Si", "C", "C", "C", "Si", "Si", "Si", "C", "C", "C", "Si", "Si", "Si", "C", "C", "C", "Si", "Si", "Si", "Rh", "Rh", "La", "Rh", "La", "Rh", "Rh", "Rh", "La", "Rh", "La", "Rh", "Rh", "Rh"], "cartesian_positions_angstrom": [[-3.084, -0.003, -16.68], [-1.545, 2.663, -16.061], [-0.004, -0.003, -15.468], [-2.68, 1.567, -13.744], [-0.026, 2.223, -13.745], [-1.918, 4.196, -13.743], [-4.594, 1.236, -12.25], [-3.394, -1.932, -12.249], [-1.248, 0.692, -12.249], [0.001, 3.56, -10.385], [-1.532, 0.882, -10.385], [-3.084, 3.548, -10.385], [-1.544, -0.893, -9.76], [-3.072, 1.772, -9.76], [-0.001, 1.781, -9.759], [-1.543, -0.891, -7.875], [-3.073, 1.774, -7.875], [-4.616, -0.885, -7.874], [-0.001, -0.001, -7.24], [-1.539, 2.664, -7.233], [-3.078, -0.0, -7.234], [-3.078, 0.0, -5.344], [-0.002, -0.001, -5.348], [-1.539, 2.664, -5.344], [-0.001, 1.775, -4.717], [-1.539, 4.441, -4.717], [-3.078, 1.777, -4.717], [0.0, 1.776, -2.831], [-1.538, 4.441, -2.831], [-3.077, 1.776, -2.831], [-1.538, 0.888, -2.204], [-3.077, -1.776, -2.204], [0.0, 3.553, -2.204], [-1.538, 0.888, -0.317], [-3.077, -1.776, -0.317], [0.0, 3.553, -0.317], [-3.077, 0.0, 0.314], [0.0, 0.0, 0.314], [-1.538, 2.664, 0.314], [-3.077, 0.0, 2.206], [0.0, 0.0, 2.206], [-1.538, 2.664, 2.206], [-1.538, 0.888, 2.831], [-3.077, -1.776, 2.831], [0.0, 3.553, 2.831], [-1.539, 0.887, 4.724], [-3.078, -1.774, 4.723], [0.002, 3.553, 4.723], [-0.004, 1.778, 5.346], [-1.537, 4.437, 5.346], [-3.074, 1.78, 5.346], [-1.535, 4.434, 7.241], [-0.008, 1.78, 7.242], [-3.071, 1.784, 7.242], [-3.076, 0.001, 7.842], [-4.616, 2.666, 7.857], [-1.539, 2.666, 7.893], [-3.075, -0.001, 9.705], [-4.617, 2.662, 9.73], [-1.537, 2.663, 9.866], [-4.576, -0.892, 10.401], [-3.095, 1.75, 10.411], [-1.557, -0.863, 10.42], [-0.008, 0.004, 12.056], [-3.081, 0.02, 12.153], [-1.428, 2.536, 13.241], [-4.369, 2.351, 14.505], [-2.862, -0.26, 14.982], [-2.8, 2.346, 16.64], [-0.521, 3.661, 16.636], [-0.517, 1.023, 16.619], [-2.814, -0.326, 18.278], [-1.273, 2.336, 18.908], [-4.353, 2.339, 19.452], [-4.345, -0.33, 21.137], [-2.039, 1.005, 21.136], [-2.038, 3.67, 21.144]]}, "structure_relaxed_in_r2scan": {"lattice_angstrom": [[0.0, 5.329, 0.0], [-4.615, -2.664, 0.0], [-1.283, -2.984, 39.455]], "species": ["La", "Rh", "La", "Rh", "Rh", "Rh", "Si", "Si", "Si", "C", "C", "C", "Si", "Si", "Si", "C", "C", "C", "Si", "Si", "Si", "C", "C", "C", "Si", "Si", "Si", "C", "C", "C", "Si", "Si", "Si", "C", "C", "C", "Si", "Si", "Si", "C", "C", "C", "Si", "Si", "Si", "C", "C", "C", "Si", "Si", "Si", "C", "C", "C", "Si", "Si", "Si", "C", "C", "C", "Si", "Si", "Si", "Rh", "Rh", "La", "Rh", "La", "Rh", "Rh", "Rh", "La", "Rh", "La", "Rh", "Rh", "Rh"], "cartesian_positions_angstrom": [[-3.072, 0.0, -16.687], [-1.533, 2.664, -16.069], [0.009, 0.001, -15.523], [-2.674, 1.576, -13.722], [-0.038, 2.229, -13.724], [-1.922, 4.188, -13.729], [-4.586, 1.238, -12.246], [-3.399, -1.923, -12.247], [-1.254, 0.681, -12.248], [0.001, 3.563, -10.379], [-1.533, 0.878, -10.38], [-3.092, 3.548, -10.379], [-1.546, -0.894, -9.758], [-3.073, 1.773, -9.758], [-0.004, 1.781, -9.758], [-1.544, -0.892, -7.868], [-3.073, 1.774, -7.868], [-4.617, -0.883, -7.868], [-0.001, -0.001, -7.244], [-1.54, 2.664, -7.234], [-3.078, -0.001, -7.235], [-3.078, -0.001, -5.342], [-0.002, -0.0, -5.347], [-1.54, 2.664, -5.342], [-0.001, 1.776, -4.719], [-1.54, 4.44, -4.719], [-3.078, 1.776, -4.719], [0.0, 1.776, -2.831], [-1.538, 4.441, -2.831], [-3.077, 1.776, -2.831], [-1.538, 0.888, -2.204], [-3.077, -1.776, -2.204], [0.0, 3.553, -2.204], [-1.538, 0.888, -0.317], [-3.077, -1.776, -0.317], [0.0, 3.553, -0.317], [-3.077, 0.0, 0.314], [0.0, 0.0, 0.314], [-1.538, 2.664, 0.314], [-3.077, 0.0, 2.206], [0.0, 0.0, 2.206], [-1.538, 2.664, 2.206], [-1.538, 0.888, 2.831], [-3.077, -1.776, 2.831], [0.0, 3.553, 2.831], [-1.537, 0.882, 4.716], [-3.075, -1.776, 4.717], [0.006, 3.55, 4.717], [-0.003, 1.773, 5.347], [-1.532, 4.432, 5.348], [-3.07, 1.778, 5.348], [-1.528, 4.427, 7.234], [-0.002, 1.77, 7.233], [-3.067, 1.778, 7.233], [-3.07, -0.006, 7.833], [-4.609, 2.658, 7.865], [-1.532, 2.657, 7.902], [-3.067, -0.012, 9.683], [-4.609, 2.651, 9.73], [-1.527, 2.651, 9.849], [-4.56, -0.903, 10.406], [-3.084, 1.728, 10.413], [-1.553, -0.872, 10.423], [0.026, -0.023, 12.07], [-3.044, -0.013, 12.187], [-1.431, 2.536, 13.213], [-4.404, 2.404, 14.506], [-2.893, -0.22, 14.993], [-2.841, 2.399, 16.649], [-0.557, 3.702, 16.631], [-0.554, 1.064, 16.619], [-2.832, -0.311, 18.285], [-1.285, 2.342, 18.918], [-4.364, 2.353, 19.448], [-4.35, -0.323, 21.123], [-2.068, 1.022, 21.129], [-2.042, 3.693, 21.138]]}}], "notes_on_the_results": {"notes": ["the search could add or remove atoms at the chemical potentials given, as if from a reservoir, and the interface energy includes what that gained; had the two crystals been their only source, with pure elements left over, the same cells would give 1.74 J/m², or less if those elements reacted in turn"]}, "run_times": ["structure search with the learned potential PET-MAD (77 atoms): 419 s on 16 vCPUs (AMD EPYC).", "r²SCAN relaxation in our DFT code (77 atoms): 56 s on 16 vCPUs (AMD EPYC).", "r²SCAN single point in our DFT code (77 atoms): 144 s on 16 vCPUs (AMD EPYC)."]}